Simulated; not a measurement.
{"formula": "KCr(PO4)F", "space_group": "Pna2_1", "property": "orbital make-up of the electronic states", "method": {"name": "r²SCAN+U (U = 1 eV on Cr), with Löwdin's projections of the states", "program": "our DFT code", "known_error": "In our tests on eleven compounds of Cr to Ni, VASP's U, which acts on other orbitals than our DFT code's, gave the d states 1 to 9 points more of the valence edge, in one made the lowest empty state another band's, and moved the d states' centre up by up to 0.4 eV and the anion's p down by up to 0.6 in the five where those were compared, while another choice of orbitals often changes a share by 10 to 60% of itself."}, "notes": ["Our DFT code projects the states on free atoms' orbitals, made orthogonal by Löwdin's method, and our own script averages over energy, so counts and shares are approximate.", "A shell's centre is the mean energy of the middle 80% of its filled states, over all its element's atoms, and its marks are the means around their 10% and 90% points. Its count includes its share of the bonds, so a formally empty shell has one too.", "What a shell has below the lowest energy that is counted, as in the 2s bands of N, O and F, is left out, so its count can be short.", "Energies are from the valence-band top, and states are counted down to −12 eV, or −17 for K 3p. A shell may have gaps between its marks, so its centre is a mean and needn't be a level. Weight in a distant band can pull a mark far out, and the centre too.", "The U lowers the filled states of the shell that it acts on and raises the empty ones, so these figures depend on its size.", "The shares of the highest filled and the lowest empty state are means over any states that are degenerate with them. Those within 0.3 eV can differ, since a flatter band nearby can outweigh that state.", "The rest of the states lies in shells that aren't named, such as most elements' outer s, or in no orbital, as between the atoms. Most metals' empty p shells aren't projected on, so their neighbours' counts and shares take in part of that weight.", "The remaining notes are on the crystal's structure and ground state.", "In our tests on oxides, the gap in r²SCAN with a U missed measured ones by 0.5 eV on average, and was about as often too wide as too narrow.", "r²SCAN+U can choose the wrong magnetic order, or give one to a crystal that really has none."], "caution": "The crystal's structure or ground state is in some doubt; see the notes after the results.", "structure": {"cell": {"a": 12.74, "b": 6.339, "c": 10.546}, "sites": [["K", "4a", 0.1045, 0.1989, 0], ["K", "4a", 0.1197, 0.7755, 0.2548], ["Cr", "4a", 0.1149, 0.499, 0.5528], ["Cr", "4a", 0.2473, 0.752, 0.8043], ["P", "4a", 0.0003, 0.3286, 0.3028], ["P", "4a", 0.1826, 0.0023, 0.5526], ["O", "4a", 0.0104, 0.5331, 0.6829], ["O", "4a", 0.0144, 0.4838, 0.4143], ["O", "4a", 0.0955, 0.8135, 0.8229], ["O", "4a", 0.0989, 0.1909, 0.2862], ["O", "4a", 0.1121, 0.1927, 0.5792], ["O", "4a", 0.1126, 0.8095, 0.5238], ["O", "4a", 0.2437, 0.5396, 0.9382], ["O", "4a", 0.2438, 0.456, 0.1655], ["F", "4a", 0.2278, 0.5296, 0.6783], ["F", "4a", 0.2276, 0.4779, 0.4252]], "relaxed_in": "r²SCAN+U (U = 1 eV on Cr)", "starting_structure": "a measured one from the Crystallography Open Database"}, "values": {"filled_shells": {"K 3p": {"electrons_per_atom": 6.0, "centre_eV": -12.02, "lower_mark_eV": -12.2, "upper_mark_eV": -11.9}, "Cr 3d": {"electrons_per_atom": 4.0, "centre_eV": -2.53, "lower_mark_eV": -6.2, "upper_mark_eV": -0.4}, "P 3p": {"electrons_per_atom": 1.0, "centre_eV": -5.71, "lower_mark_eV": -6.7, "upper_mark_eV": -3.0}, "O 2p": {"electrons_per_atom": 5.1, "centre_eV": -3.46, "lower_mark_eV": -6.9, "upper_mark_eV": -1.1}, "F 2p": {"electrons_per_atom": 5.6, "centre_eV": -5.19, "lower_mark_eV": -6.4, "upper_mark_eV": -3.3}}, "shares_within_0.3_eV_of_the_valence_band_top_percent": {"O 2p": 52, "Cr 3d": 44, "F 2p": 1, "the rest": 3}, "shares_within_0.3_eV_of_the_conduction_band_bottom_percent": {"Cr 3d": 75, "O 2p": 8, "F 2p": 6, "P 3p": 1, "the rest": 11}, "shares_of_the_highest_filled_state_percent": {"O 2p": 51, "Cr 3d": 45, "F 2p": 1, "the rest": 3}, "shares_of_the_lowest_empty_state_percent": {"Cr 3d": 77, "O 2p": 6, "F 2p": 5, "the rest": 12}, "other_spins_edge_below_the_valence_band_top_eV": 0.93, "other_spins_edge_above_the_conduction_band_bottom_eV": 1.05, "top_and_bottom_have_opposite_spins": false}, "ground_state": {"method": "r²SCAN+U", "program": "our DFT code", "energy_above_hull_meV_per_atom": 0, "magnetic_order": "ferromagnetic", "kind_of_order_is_decided_in_this_method": false}, "notes_on_the_results": {"notes": ["The highest energy at which K 3p holds most of the states is −11.89 eV, and the next band begins 2.80 eV above that.", "The remaining notes are on the crystal's structure and ground state.", "The magnetic order is undecided, since the lowest states are too close to rank with confidence.", "The gap depends on the order: in r²SCAN+U and on the same k-points, another state, with opposed spins and no net moment, has a gap that is 0.10 eV wider."]}, "run_times": {"this_property": ["Our DFT code, r²SCAN+U single point with density of states (64 atoms, 36 k-points, 270-point k-mesh for the density of states, spin-polarised): 34 min on 16 vCPUs (Intel Xeon)."]}}